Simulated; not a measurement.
{"series": "Responses to fields and strains: Wurtzites with 2 anion vacancies and 2 cation vacancies, in a cell of 48 formula units, stress-free", "what_changes": "the host", "about": "These values are gathered from the members' own records, and the series may have further members that aren't given here. A pair of members is compared in the methods that have both. The methods disagree on it if two put it in opposite orders, each by more than any stated margin, and it's otherwise too close to tell if one is within that margin. Signs are counted likewise. A percentage is null where the mean size is within the margin. Agreement between methods doesn't show that they're right.", "quantities": [{"quantity": "the wurtzite phase's static permittivity along c", "methods_and_checks": [{"for": ["AlN", "Al0.75Sc0.25N", "Al0.67Sc0.33N", "Al0.83Sc0.17N"], "about": "DFT, for one domain at 0 K, from structures that the learned potential PET-MAD proposed. Each functional has its own relaxations. Against measurements, the static permittivity of stress-free cells in r²SCAN+rVV10 had errors of −35 to +15% (9 values) in AlN and its alloys."}, {"for": ["GaN", "Ga0.75Sc0.25N"], "about": "DFT, for one domain at 0 K, from structures that the learned potential PET-MAD proposed. Each functional has its own relaxations. Against measurements, the static permittivity of stress-free cells in r²SCAN+rVV10 had errors of +0 to +1% (2 values) in GaN."}], "members": [{"member": "AlN", "r²SCAN+rVV10": 10.0, "r²SCAN": 9.95, "PBEsol": 10.54, "LDA": 10.26, "HSE06": 9.77}, {"member": "GaN", "r²SCAN+rVV10": 11.65, "r²SCAN": 11.85, "PBEsol": 12.67, "LDA": 12.21, "HSE06": 12.01}, {"member": "Al0.75Sc0.25N", "r²SCAN+rVV10": 14.88, "r²SCAN": 14.69, "PBEsol": 15.47, "LDA": 15.45, "HSE06": 14.39}, {"member": "Al0.67Sc0.33N", "note": "No value in r²SCAN+rVV10. It had 2 of its 24 columns turn over."}, {"member": "Al0.83Sc0.17N", "r²SCAN+rVV10": 12.79, "r²SCAN": 12.68, "PBEsol": 13.62, "LDA": 13.4, "HSE06": 12.39}, {"member": "Ga0.75Sc0.25N", "r²SCAN+rVV10": 13.36, "r²SCAN": 13.34, "PBEsol": 14.14, "LDA": 13.85, "HSE06": 12.86}], "agreement": {"margin": 0.05, "all methods": {"on_each_member's_sign": {"agree": 5, "disagree": 0}, "on_each_pair's_order": {"agree": 10, "disagree": 0}}, "r²SCAN against r²SCAN+rVV10": {"on_each_member's_sign": {"agree": 5, "disagree": 0}, "on_each_pair's_order": {"agree": 10, "disagree": 0}, "mean_difference": -0.034, "mean_absolute_difference_as_percent_of_the_mean_size": 0.9, "mean_absolute_difference_in_changes_between_members_as_percent_of_their_mean_size": 7.6}, "PBEsol against r²SCAN+rVV10": {"on_each_member's_sign": {"agree": 5, "disagree": 0}, "on_each_pair's_order": {"agree": 10, "disagree": 0}, "mean_difference": 0.752, "mean_absolute_difference_as_percent_of_the_mean_size": 6.0, "mean_absolute_difference_in_changes_between_members_as_percent_of_their_mean_size": 10.5}, "LDA against r²SCAN+rVV10": {"on_each_member's_sign": {"agree": 5, "disagree": 0}, "on_each_pair's_order": {"agree": 10, "disagree": 0}, "mean_difference": 0.498, "mean_absolute_difference_as_percent_of_the_mean_size": 4.0, "mean_absolute_difference_in_changes_between_members_as_percent_of_their_mean_size": 6.8}, "HSE06 against r²SCAN+rVV10": {"on_each_member's_sign": {"agree": 5, "disagree": 0}, "on_each_pair's_order": {"agree": 10, "disagree": 0}, "mean_difference": -0.252, "mean_absolute_difference_as_percent_of_the_mean_size": 3.2, "mean_absolute_difference_in_changes_between_members_as_percent_of_their_mean_size": 17.3}}}, {"quantity": "the wurtzite phase's e33, in C/m²", "methods_and_checks": [{"for": ["AlN", "Al0.75Sc0.25N", "Al0.67Sc0.33N", "Al0.83Sc0.17N"], "about": "DFT, for one domain at 0 K, from structures that the learned potential PET-MAD proposed. Each functional has its own relaxations. Against measurements, the constants e of stress-free cells in r²SCAN+rVV10 had errors of −13 to +24% (14 values) in AlN and its alloys."}, {"for": ["GaN", "Ga0.75Sc0.25N"], "about": "DFT, for one domain at 0 K, from structures that the learned potential PET-MAD proposed. Each functional has its own relaxations. This quantity wasn't checked against measurements in GaN."}], "members": [{"member": "AlN", "r²SCAN+rVV10": 1.52, "r²SCAN": 1.46, "PBEsol": 1.57, "LDA": 1.62, "HSE06": 1.5}, {"member": "GaN", "r²SCAN+rVV10": 0.57, "r²SCAN": 0.53, "PBEsol": 0.52, "LDA": 0.56, "HSE06": 0.56}, {"member": "Al0.75Sc0.25N", "r²SCAN+rVV10": 2.82, "r²SCAN": 2.76, "PBEsol": 2.93, "LDA": 3.02, "HSE06": 2.84}, {"member": "Al0.67Sc0.33N", "note": "No value in r²SCAN+rVV10. It had 2 of its 24 columns turn over."}, {"member": "Al0.83Sc0.17N", "r²SCAN+rVV10": 2.15, "r²SCAN": 2.09, "PBEsol": 2.29, "LDA": 2.39, "HSE06": 2.18}, {"member": "Ga0.75Sc0.25N", "r²SCAN+rVV10": 0.82, "r²SCAN": 0.77, "PBEsol": 0.81, "LDA": 0.84, "HSE06": 0.79}], "agreement": {"margin": 0.015, "all methods": {"on_each_member's_sign": {"agree": 5, "disagree": 0}, "on_each_pair's_order": {"agree": 10, "disagree": 0}}, "r²SCAN against r²SCAN+rVV10": {"on_each_member's_sign": {"agree": 5, "disagree": 0}, "on_each_pair's_order": {"agree": 10, "disagree": 0}, "mean_difference": -0.054, "mean_absolute_difference_as_percent_of_the_mean_size": 3.4, "mean_absolute_difference_in_changes_between_members_as_percent_of_their_mean_size": 0.9}, "PBEsol against r²SCAN+rVV10": {"on_each_member's_sign": {"agree": 5, "disagree": 0}, "on_each_pair's_order": {"agree": 10, "disagree": 0}, "mean_difference": 0.048, "mean_absolute_difference_as_percent_of_the_mean_size": 4.6, "mean_absolute_difference_in_changes_between_members_as_percent_of_their_mean_size": 8.6}, "LDA against r²SCAN+rVV10": {"on_each_member's_sign": {"agree": 5, "disagree": 0}, "on_each_pair's_order": {"agree": 10, "disagree": 0}, "mean_difference": 0.11, "mean_absolute_difference_as_percent_of_the_mean_size": 7.2, "mean_absolute_difference_in_changes_between_members_as_percent_of_their_mean_size": 11.7}, "HSE06 against r²SCAN+rVV10": {"on_each_member's_sign": {"agree": 5, "disagree": 0}, "on_each_pair's_order": {"agree": 10, "disagree": 0}, "mean_difference": -0.002, "mean_absolute_difference_as_percent_of_the_mean_size": 1.4, "mean_absolute_difference_in_changes_between_members_as_percent_of_their_mean_size": 2.7}}}, {"quantity": "the wurtzite phase's d33 with its plane clamped, in pm/V", "methods_and_checks": [{"for": ["AlN", "Al0.75Sc0.25N", "Al0.67Sc0.33N", "Al0.83Sc0.17N"], "about": "DFT, for one domain at 0 K, from structures that the learned potential PET-MAD proposed. Each functional has its own relaxations. Against measurements, the constants d of stress-free cells in r²SCAN+rVV10 had errors of −22 to +28% (9 values) in AlN and its alloys."}, {"for": ["GaN", "Ga0.75Sc0.25N"], "about": "DFT, for one domain at 0 K, from structures that the learned potential PET-MAD proposed. Each functional has its own relaxations. This quantity wasn't checked against measurements in GaN."}], "members": [{"member": "AlN", "r²SCAN+rVV10": 4.96, "r²SCAN": 4.75, "PBEsol": 5.61, "LDA": 5.56, "HSE06": 4.93}, {"member": "GaN", "r²SCAN+rVV10": 1.74, "r²SCAN": 1.61, "PBEsol": 1.68, "LDA": 1.69, "HSE06": 1.71}, {"member": "Al0.75Sc0.25N", "r²SCAN+rVV10": 16.1, "r²SCAN": 15.82, "PBEsol": 19.21, "LDA": 18.86, "HSE06": 16.64}, {"member": "Al0.67Sc0.33N", "note": "No value in r²SCAN+rVV10. It had 2 of its 24 columns turn over."}, {"member": "Al0.83Sc0.17N", "r²SCAN+rVV10": 10.13, "r²SCAN": 9.73, "PBEsol": 12.12, "LDA": 12.28, "HSE06": 10.39}, {"member": "Ga0.75Sc0.25N", "r²SCAN+rVV10": 3.34, "r²SCAN": 3.16, "PBEsol": 3.49, "LDA": 3.49, "HSE06": 3.2}], "agreement": {"margin": 0.05, "all methods": {"on_each_member's_sign": {"agree": 5, "disagree": 0}, "on_each_pair's_order": {"agree": 10, "disagree": 0}}, "r²SCAN against r²SCAN+rVV10": {"on_each_member's_sign": {"agree": 5, "disagree": 0}, "on_each_pair's_order": {"agree": 10, "disagree": 0}, "mean_difference": -0.24, "mean_absolute_difference_as_percent_of_the_mean_size": 3.3, "mean_absolute_difference_in_changes_between_members_as_percent_of_their_mean_size": 1.8}, "PBEsol against r²SCAN+rVV10": {"on_each_member's_sign": {"agree": 5, "disagree": 0}, "on_each_pair's_order": {"agree": 10, "disagree": 0}, "mean_difference": 1.17, "mean_absolute_difference_as_percent_of_the_mean_size": 16.4, "mean_absolute_difference_in_changes_between_members_as_percent_of_their_mean_size": 23.0}, "LDA against r²SCAN+rVV10": {"on_each_member's_sign": {"agree": 5, "disagree": 0}, "on_each_pair's_order": {"agree": 10, "disagree": 0}, "mean_difference": 1.12, "mean_absolute_difference_as_percent_of_the_mean_size": 15.7, "mean_absolute_difference_in_changes_between_members_as_percent_of_their_mean_size": 21.5}, "HSE06 against r²SCAN+rVV10": {"on_each_member's_sign": {"agree": 5, "disagree": 0}, "on_each_pair's_order": {"agree": 10, "disagree": 0}, "mean_difference": 0.12, "mean_absolute_difference_as_percent_of_the_mean_size": 2.8, "mean_absolute_difference_in_changes_between_members_as_percent_of_their_mean_size": 4.6}}}, {"quantity": "the wurtzite phase's thickness coupling kt², in %", "methods_and_checks": [{"for": ["AlN", "Al0.75Sc0.25N", "Al0.67Sc0.33N", "Al0.83Sc0.17N"], "about": "DFT, for one domain at 0 K, from structures that the learned potential PET-MAD proposed. Each functional has its own relaxations. Against measurements, the coupling of stress-free cells in r²SCAN+rVV10 had errors of −4 to +94% (7 values) in AlN and its alloys."}, {"for": ["GaN", "Ga0.75Sc0.25N"], "about": "DFT, for one domain at 0 K, from structures that the learned potential PET-MAD proposed. Each functional has its own relaxations. This quantity wasn't checked against measurements in GaN."}], "members": [{"member": "AlN", "r²SCAN+rVV10": 7.8, "r²SCAN": 7.3, "PBEsol": 8.6, "LDA": 9.0, "HSE06": 7.9}, {"member": "GaN", "r²SCAN+rVV10": 1.0, "r²SCAN": 0.8, "PBEsol": 0.8, "LDA": 0.9, "HSE06": 0.9}, {"member": "Al0.75Sc0.25N", "r²SCAN+rVV10": 25.6, "r²SCAN": 25.1, "PBEsol": 29.1, "LDA": 29.4, "HSE06": 27.0}, {"member": "Al0.67Sc0.33N", "note": "No value in r²SCAN+rVV10. It had 2 of its 24 columns turn over."}, {"member": "Al0.83Sc0.17N", "r²SCAN+rVV10": 16.2, "r²SCAN": 15.3, "PBEsol": 18.7, "LDA": 19.8, "HSE06": 17.1}, {"member": "Ga0.75Sc0.25N", "r²SCAN+rVV10": 2.2, "r²SCAN": 2.0, "PBEsol": 2.2, "LDA": 2.3, "HSE06": 2.2}], "agreement": {"margin": 0.15, "all methods": {"on_each_member's_sign": {"agree": 5, "disagree": 0}, "on_each_pair's_order": {"agree": 10, "disagree": 0}}, "r²SCAN against r²SCAN+rVV10": {"on_each_member's_sign": {"agree": 5, "disagree": 0}, "on_each_pair's_order": {"agree": 10, "disagree": 0}, "mean_difference": -0.46, "mean_absolute_difference_as_percent_of_the_mean_size": 4.4, "mean_absolute_difference_in_changes_between_members_as_percent_of_their_mean_size": 2.7}, "PBEsol against r²SCAN+rVV10": {"on_each_member's_sign": {"agree": 5, "disagree": 0}, "on_each_pair's_order": {"agree": 10, "disagree": 0}, "mean_difference": 1.32, "mean_absolute_difference_as_percent_of_the_mean_size": 13.3, "mean_absolute_difference_in_changes_between_members_as_percent_of_their_mean_size": 15.7}, "LDA against r²SCAN+rVV10": {"on_each_member's_sign": {"agree": 5, "disagree": 0}, "on_each_pair's_order": {"agree": 10, "disagree": 0}, "mean_difference": 1.72, "mean_absolute_difference_as_percent_of_the_mean_size": 16.7, "mean_absolute_difference_in_changes_between_members_as_percent_of_their_mean_size": 17.9}, "HSE06 against r²SCAN+rVV10": {"on_each_member's_sign": {"agree": 5, "disagree": 0}, "on_each_pair's_order": {"agree": 10, "disagree": 0}, "mean_difference": 0.46, "mean_absolute_difference_as_percent_of_the_mean_size": 4.7, "mean_absolute_difference_in_changes_between_members_as_percent_of_their_mean_size": 6.2}}}, {"quantity": "the wurtzite phase's C33, in GPa", "methods_and_checks": [{"for": ["AlN", "Al0.75Sc0.25N", "Al0.67Sc0.33N", "Al0.83Sc0.17N"], "about": "DFT, for one domain at 0 K, from structures that the learned potential PET-MAD proposed. Each functional has its own relaxations. Against measurements, the stiffness of stress-free cells in r²SCAN+rVV10 had errors of −16 to +14% (19 values) in AlN and its alloys."}, {"for": ["GaN", "Ga0.75Sc0.25N"], "about": "DFT, for one domain at 0 K, from structures that the learned potential PET-MAD proposed. Each functional has its own relaxations. Against measurements, the stiffness of stress-free cells in r²SCAN+rVV10 had errors of −2 to +5% (5 values) in GaN."}], "members": [{"member": "AlN", "r²SCAN+rVV10": 306.0, "r²SCAN": 307.0, "PBEsol": 279.0, "LDA": 292.0, "HSE06": 305.0}, {"member": "GaN", "r²SCAN+rVV10": 330.0, "r²SCAN": 327.0, "PBEsol": 310.0, "LDA": 332.0, "HSE06": 329.0}, {"member": "Al0.75Sc0.25N", "r²SCAN+rVV10": 175.0, "r²SCAN": 174.0, "PBEsol": 152.0, "LDA": 160.0, "HSE06": 170.0}, {"member": "Al0.67Sc0.33N", "note": "No value in r²SCAN+rVV10. It had 2 of its 24 columns turn over."}, {"member": "Al0.83Sc0.17N", "r²SCAN+rVV10": 213.0, "r²SCAN": 215.0, "PBEsol": 189.0, "LDA": 194.0, "HSE06": 210.0}, {"member": "Ga0.75Sc0.25N", "r²SCAN+rVV10": 244.0, "r²SCAN": 245.0, "PBEsol": 231.0, "LDA": 240.0, "HSE06": 248.0}], "agreement": {"margin": 1.5, "all methods": {"on_each_member's_sign": {"agree": 5, "disagree": 0}, "on_each_pair's_order": {"agree": 10, "disagree": 0}}, "r²SCAN against r²SCAN+rVV10": {"on_each_member's_sign": {"agree": 5, "disagree": 0}, "on_each_pair's_order": {"agree": 10, "disagree": 0}, "mean_difference": 0.0, "mean_absolute_difference_as_percent_of_the_mean_size": 0.6, "mean_absolute_difference_in_changes_between_members_as_percent_of_their_mean_size": 3.0}, "PBEsol against r²SCAN+rVV10": {"on_each_member's_sign": {"agree": 5, "disagree": 0}, "on_each_pair's_order": {"agree": 10, "disagree": 0}, "mean_difference": -21.4, "mean_absolute_difference_as_percent_of_the_mean_size": 8.4, "mean_absolute_difference_in_changes_between_members_as_percent_of_their_mean_size": 7.9}, "LDA against r²SCAN+rVV10": {"on_each_member's_sign": {"agree": 5, "disagree": 0}, "on_each_pair's_order": {"agree": 10, "disagree": 0}, "mean_difference": -10.0, "mean_absolute_difference_as_percent_of_the_mean_size": 4.3, "mean_absolute_difference_in_changes_between_members_as_percent_of_their_mean_size": 13.2}, "HSE06 against r²SCAN+rVV10": {"on_each_member's_sign": {"agree": 5, "disagree": 0}, "on_each_pair's_order": {"agree": 10, "disagree": 0}, "mean_difference": -1.2, "mean_absolute_difference_as_percent_of_the_mean_size": 1.1, "mean_absolute_difference_in_changes_between_members_as_percent_of_their_mean_size": 5.0}}}]}